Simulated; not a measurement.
{"formula": "BiMo6Se8", "space_group": "R-3", "property": "electric field gradients and quadrupole couplings", "method": {"name": "r²SCAN", "program": "dft", "known_error": "In our tests on 74 crystals, 83 quadrupole couplings of various elements lay typically 10% from the measured ones, and within 25% four times in five, though small ones can be far off."}, "notes": ["The gradients are for atoms at rest. Vzz is the tensor's principal value of largest size. A coupling is the size of eQVzz/h, for the isotope's tabulated quadrupole moment Q (Stone, IAEA, INDC(NDS)-0833, 2021, and for Bi arXiv:2503.19488). A site's number counts its element's sites in the structure's order. The gradients are calculated with harder PAW data than usual, which can change the gradients at elements other than Bi by about a tenth.", "Spin–orbit coupling is left out, which can move the gradients at and beside Bi. In our tests it moved some heavy elements' by next to nothing, and Bi's in Bi₂Se₃ by over half."], "caution": "Some of these results are doubtful; see the notes after them.", "structure": {"cell": {"a": 9.622, "c": 11.868}, "sites": [["Bi", "3a", 0, 0, 0], ["Mo", "18f", 0.0144, 0.167, 0.4065], ["Se", "6c", 0, 0, 0.2396], ["Se", "18f", 0.0017, 0.3732, 0.2519]], "relaxed_in": "r²SCAN", "starting_structure": "a calculated one from the Alexandria database"}, "values": {"sites": {"Bi": {"Vzz_1e21_V_per_m2": 5.25, "asymmetry": 0.0, "Vzz_axis": "along c (towards a neighbouring Se)", "isotope": "209Bi", "quadrupole_coupling_size_MHz": 53.6, "highest_NQR_line_MHz": 8.93}, "Mo": {"Vzz_1e21_V_per_m2": -2.81, "asymmetry": 0.85, "isotope": "95Mo", "quadrupole_coupling_size_MHz": 1.49, "highest_NQR_line_MHz": 0.404}, "Se1": {"Vzz_1e21_V_per_m2": 10.4, "asymmetry": 0.0}, "Se2": {"Vzz_1e21_V_per_m2": -10.6, "asymmetry": 0.45}}}, "ground_state": {"method": "r²SCAN", "program": "dft", "energy_above_hull_meV_per_atom": 50, "magnetic_order": "none"}, "notes_on_the_results": {"notes": ["By Löwdin's projections, Bi's p orbital along the axis of Vzz holds 0.73 electrons, and the two across it 0.79 each on average. These counts move charge from anions to cations, so they compare only between sites with like neighbours, and to about 0.03 electron. In our tests an imbalance of under 0.2 electron followed the gradient poorly.", "At Mo, Se1 and Se2, a coarser mesh of k-points may change the gradient by up to a quarter, or by 0.04 × 10²¹ V/m² where it is small.", "Where the asymmetry is near 1, Vzz's sign and axis say little."]}, "run_times": {"this_property": ["r²SCAN single point with electric field gradients, 2 runs (15 atoms, 800 eV cutoff): 20 s (250 k-points) and 80 s (648 k-points) on 16 vCPUs.", "r²SCAN single point (15 atoms, 250 k-points): 17 s on 16 vCPUs (Intel Xeon).", "Together these used 31 vCPU-minutes."]}}